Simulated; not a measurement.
{"formula": "NdCoB5O10", "space_group": "P2_1/c", "property": "Bader charges", "method": {"name": "r²SCAN+U (U = 2.3 eV on Co), with Bader's analysis of the density", "program": "our DFT code", "known_error": "In our tests on ten compounds of lanthanides with 4f in the core, our DFT code's charge on the lanthanide was 0.03 to 0.08 e higher than VASP's, and no other element's differed by more."}, "notes": ["Sites are numbered by element in the order of the structure's list, and are given only where an element's atoms differ by 0.05 e or more.", "A Bader charge is not an oxidation state: in a salt it's usually smaller, and in an alloy it also counts how the atoms share the space.", "Our own script averages the atoms' charges, and gives any maximum of the density on a bond between two like atoms of a non-metal or metalloid to those atoms.", "The remaining notes are on the crystal's structure and ground state.", "Nd is calculated as trivalent, with its 4f electrons held in the core, so their moment and levels are left out. Its PAW file is pslibrary's, regenerated with an added f projector that was set by agreement with VASP.", "In our tests on oxides, the gap in r²SCAN with a U missed measured ones by 0.5 eV on average, and was about as often too wide as too narrow.", "r²SCAN+U can choose the wrong magnetic order, or give one to a crystal that really has none."], "caution": "The crystal's structure or ground state is in some doubt; see the notes after the results.", "values": {"mean_charges_e": {"Nd": 2.33, "Co": 1.46, "B": 2.43, "O": -1.59}, "charges_of_unlike_sites_e": {"O1": -1.62, "O2": -1.6, "O3": -1.56, "O4": -1.58, "O5": -1.6, "O6": -1.61, "O7": -1.62, "O8": -1.62, "O9": -1.53, "O10": -1.6}, "mean_basin_volumes_Å3": {"Nd": 15.6, "Co": 9.9, "B": 1.3, "O": 12.5}}, "structure": {"cell": {"a": 8.695, "b": 7.618, "c": 12.52, "beta": 131.05}, "sites": [["Nd", "4e", 0.0532, 0.1865, 0.235], ["Co", "4e", 0.4741, 0.59, 0.8742], ["B", "4e", 0.0929, 0.6724, 0.6089], ["B", "4e", 0.1562, 0.5944, 0.0039], ["B", "4e", 0.2702, 0.0339, 0.052], ["B", "4e", 0.353, 0.5807, 0.2649], ["B", "4e", 0.4853, 0.185, 0.9144], ["O", "4e", 0.0293, 0.7221, 0.989], ["O", "4e", 0.0867, 0.1076, 0.9141], ["O", "4e", 0.118, 0.5418, 0.8862], ["O", "4e", 0.2125, 0.719, 0.2395], ["O", "4e", 0.2269, 0.5219, 0.6435], ["O", "4e", 0.3189, 0.5346, 0.1357], ["O", "4e", 0.3224, 0.0822, 0.8113], ["O", "4e", 0.3199, 0.6264, 0.5093], ["O", "4e", 0.4332, 0.1535, 0.4306], ["O", "4e", 0.4426, 0.1519, 0.1291]], "relaxed_in": "r²SCAN+U (U = 2.3 eV on Co)", "starting_structure": "a measured one from the Crystallography Open Database"}, "ground_state": {"method": "r²SCAN+U", "program": "our DFT code", "energy_above_hull_meV_per_atom": 0, "magnetic_order_without_4f_moments": "ferromagnetic", "kind_of_order_is_decided_in_this_method": false}, "notes_on_the_results": {"notes": ["The remaining notes are on the crystal's structure and ground state.", "The magnetic order is undecided, since the lowest states are too close to rank with confidence."]}, "run_times": {"this_property": ["Our DFT code, r²SCAN+U single point with Bader charges (68 atoms, 75 k-points, spin-polarised): 3.8 min on 16 vCPUs (AMD EPYC)."]}}